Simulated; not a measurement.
{"formula": "Al2O3", "space_group": "R-3", "property": "elastic stiffness", "method": {"name": "r²SCAN, from the stresses under strains of about 1% with the atoms relaxed, at 0 K", "program": "dft", "known_error": "In our tests of r²SCAN on semiconductors and insulators without moments, the bulk modulus was typically 6% from the measured one (167 crystals), and the shear modulus 4%, mostly too high (57)."}, "notes": ["The constants are the independent ones, in Voigt's notation, with x along a and y in the plane of a and b.", "The first three moduli are a polycrystal's, as Hill's means of Reuss's and Voigt's bounds, and they give the sound speeds and the Debye temperature. The hydrostatic bulk modulus is a single crystal's, in the limit of zero pressure. The minimum conductivity is Cahill's estimate of what vibrations alone would carry in the same solid fully disordered, at high temperature, and isn't the crystal's.", "An elastically stable crystal can still have unstable vibrations.", "The remaining notes are on the crystal's structure and ground state.", "The gap in r²SCAN is typically 20 to 30% too narrow, by our tests."], "structure": {"cell": {"a": 4.802, "c": 13.406}, "sites": [["Al", "3a", 0, 0, 0], ["Al", "3b", 0, 0, 0.5], ["Al", "6c", 0, 0, 0.1932], ["O", "18f", 0.0119, 0.3124, 0.0918]], "relaxed_in": "r²SCAN", "starting_structure": "a calculated one from the Alexandria database"}, "values": {"bulk_modulus_GPa": 210, "shear_modulus_GPa": 141, "young_modulus_GPa": 345, "poisson_ratio": 0.23, "elastically_stable": true, "elastic_constants_GPa": {"C11": 491, "C12": 135, "C13": 76.5, "C33": 367, "C44": 101, "C14": 7.6, "C15": 7.6}, "density_g_per_cm3": 3.79, "hydrostatic_bulk_modulus_GPa": 207, "bulk_modulus_bounds_GPa": [207, 214], "shear_modulus_bounds_GPa": [135, 147], "universal_anisotropy_index": 0.48, "bulk_over_shear_modulus": 1.49, "young_moduli_along_x_y_z_GPa": [443, 443, 348], "linear_compressibilities_along_x_y_z_per_TPa": [1.33, 1.33, 2.17], "longitudinal_sound_speed_km_per_s": 10.2, "transverse_sound_speed_km_per_s": 6.09, "mean_sound_speed_km_per_s": 6.74, "debye_temperature_K": 968, "minimum_lattice_thermal_conductivity_W_per_m_K": 2.9}, "measured": ["Measured on Al2O3 (phase not stated): Debye temperature 923 K.", "Measured on Al2O3 (corundum, R-3c): Debye temperature 1030 K (298 K, from elastic constants, from room-temperature elastic moduli).", "Measured on Al2O3 (phase not stated): Debye temperature 923 K (approximate).", "Measured on Al2O3 (α, R-3c): Poisson's ratio 0.22.", "Measured on Al2O3 (R-3c): Poisson's ratio 0.25 (engineering ceramic).", "Measured on Al2O3 (phase not stated): Young's modulus 380 GPa (fiber).", "Measured on Al2O3 (α, R-3c): Young's modulus 380 GPa.", "Measured on Al2O3 (R-3c): Young's modulus 379 GPa (FP alumina fibre).", "Measured on Al2O3 (phase not stated): bulk modulus 253 GPa.", "Measured on Al2O3 (corundum, R-3c): bulk modulus 250 GPa.", "Measured on Al2O3 (sapphire, R-3c): bulk modulus 252 GPa (298 K).", "Measured on Al2O3 (alumina): density 3.9 g/cm³.", "Measured on Al2O3 (phase not stated): density 3980 kg/m³ (ceramic, 99.5% Al2O3).", "Measured on Al2O3 (phase not stated): density 3.98 g/cm³.", "Measured on Al2O3 (sapphire, R-3c): longitudinal speed of sound 11000 m/s (average value).", "Measured on Al2O3 (sapphire, R-3c): longitudinal speed of sound 11.1 km/s (single crystal).", "Measured on Al2O3 (phase not stated): longitudinal speed of sound 10.56 km/s (ceramic, 99.5% alumina with aluminosilicate glass, density 3.89 g/cm3).", "Measured on Al2O3 (corundum, R-3c): shear modulus 158 GPa (ceramic, 99.9% pure, 1-6 um grains).", "Measured on Al2O3 (phase not stated): shear modulus 163.4 GPa.", "Measured on Al2O3 (corundum, R-3c): shear modulus 162 GPa.", "Measured on Al2O3 (α-corundum structure, R-3c): transverse speed of sound 6.35 km/s (polycrystal, bulk density 3.987 g/cm3).", "Measured on Al2O3 (α-Al2O3, R-3c): transverse speed of sound 6.336 km/s (300 K, adiabatic, Hill average of single-crystal constants, ultrasonic pulse).", "Measured on Al2O3 (R-3c): transverse speed of sound 6.37 km/s (at room temperature, by ultrasonic interferometry, on a polycrystal)."], "ground_state": {"method": "r²SCAN", "program": "dft", "energy_above_hull_meV_per_atom": 79, "magnetic_order": "none"}, "notes_on_the_results": {"notes": ["The remaining notes are on the crystal's structure and ground state.", "The crystal lies 79 meV per atom above another structure of this formula, a measured one (COD 2300448) in space group R-3c."]}, "run_times": {"this_property": ["r²SCAN relaxation in a fixed cell for the elastic constants, 4 runs (10 atoms, 6×6×6 k-mesh): from 8 s (3 steps) to 27 s (4 steps) on 16 vCPUs (Intel Xeon), summing to 68 s."]}}